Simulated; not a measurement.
{"formula": "ScCoIr2B", "space_group": "P4/mmm", "property": "Bader charges", "method": {"name": "r²SCAN, with Bader's analysis of the density", "program": "our DFT code", "known_error": "In our tests on over 100 crystals, our DFT code's and VASP's mean charges of an element differed by 0.01 e in the median, and by about 0.3 e at most, in perchlorates, where our DFT code's match a calculation with all the electrons."}, "notes": ["A Bader charge is not an oxidation state: in a salt it's usually smaller, and in an alloy it also counts how the atoms share the space.", "Our own script averages the atoms' charges, and gives any maximum of the density on a bond between two like atoms of a non-metal or metalloid to those atoms.", "Electrons between the atoms, as in an electride, count as an atom's unless the density has a maximum there.", "The values leave out spin–orbit coupling.", "The remaining notes are on the crystal's structure and ground state.", "r²SCAN puts the magnetic metals Cr, Fe and Co too low in energy beside many of their compounds, so one that has been made can seem unstable, most of all where that element is among its competing phases.", "r²SCAN can give a metal moments that are too large, or that the real one lacks, and can choose the wrong order."], "structure": {"cell": {"a": 4.095, "c": 3.973}, "sites": [["Sc", "1a", 0, 0, 0], ["Co", "1c", 0.5, 0.5, 0], ["Ir", "2e", 0, 0.5, 0.5], ["B", "1d", 0.5, 0.5, 0.5]], "relaxed_in": "r²SCAN", "starting_structure": "a calculated one from the Alexandria database"}, "values": {"mean_charges_e": {"Sc": 1.71, "Co": 0.18, "Ir": -0.88, "B": -0.13}, "mean_basin_volumes_Å3": {"Sc": 9.7, "Co": 11.9, "Ir": 19.4, "B": 6.1}}, "ground_state": {"method": "r²SCAN", "program": "our DFT code", "energy_above_hull_meV_per_atom": 92, "magnetic_order": "ferromagnetic"}, "run_times": {"this_property": ["Our DFT code, r²SCAN single point with Bader charges (5 atoms, 1,792 k-points, spin-polarised): 67 s on 4 vCPUs (AMD EPYC)."]}}